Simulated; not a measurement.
{"formula": "Rb3OsO4(OH)2", "space_group": "P2_1/m", "property": "band gap", "method": {"name": "HSE06, without phonons or spin–orbit coupling", "program": "dft", "known_error": "In our one test on a magnet of a 4d or 5d metal HSE06's gap was about 2 eV wider than the measured one, and in 44 magnetic insulators of 3d metals it missed by 0.7 eV on average."}, "notes": ["Spin–orbit coupling, which is left out, may change this gap.", "An atomic sphere holds only a third to three quarters of a 4d or 5d ion's spin.", "Coordinates of k are in the reciprocal axes of the conventional cell.", "The remaining notes are on the crystal's structure and ground state.", "The magnetic orders were compared without spin–orbit coupling, which is strong on Os, and can change which is lowest.", "r²SCAN can choose the wrong magnetic order, or give one to a crystal that really has none."], "caution": "The crystal's structure or ground state is in some doubt; see the notes after the results.", "values": {"band_gap_eV": 2.13, "gap_type": "direct", "valence_top_at": "zone-boundary point k = (0, 0, 0.5)", "conduction_bottom_at": "zone-boundary point k = (0, 0, 0.5)", "least_direct_gap_eV": 2.13, "band_gap_with_spin_orbit_eV": null, "sizes_of_the_largest_moments_within_atomic_spheres_μB": {"Os": 0.37, "O": 0.14}}, "structure": {"cell": {"a": 6.659, "b": 9.692, "c": 6.761, "beta": 117.63}, "sites": [["Rb", "2e", 0.0034, 0.25, 0.0755], ["Rb", "4f", 0.2448, 0.5704, 0.5153], ["Os", "2e", 0.3982, 0.25, 0.8187], ["O", "2e", 0.1628, 0.25, 0.5448], ["O", "2e", 0.517, 0.25, 0.1136], ["O", "4f", 0.1907, 0.0871, 0.8498], ["O", "4f", 0.4296, 0.6155, 0.2139], ["H", "4f", 0.2902, 0.0331, 0.9795]], "relaxed_in": "r²SCAN", "starting_structure": "a calculated one from the Open Quantum Materials Database"}, "ground_state": {"method": "r²SCAN", "program": "dft", "energy_above_hull_meV_per_atom": 1, "band_gap_eV": 0.83, "band_gap_with_spin_orbit_eV": 0.81, "magnetic_order": "ferromagnetic", "kind_of_order_is_decided_in_this_method": false}, "notes_on_the_results": {"notes": ["Both edges belong to the majority spin.", "The valence bands are as high at the zone-boundary point k = (0.5, 0, −0.5), to within 0.01 eV.", "The conduction bands are as low at Γ, to within 0.01 eV.", "HSE06 with spin–orbit coupling isn't set up here for magnets. The change that the coupling makes in r²SCAN would leave a gap of 2.11 eV, but what it does to this partly filled shell there needn't hold in HSE06.", "The remaining notes are on the crystal's structure and ground state.", "The magnetic order is undecided, since the lowest states are too close to rank with confidence."]}, "run_times": {"this_property": ["HSE06 single point with band energies (24 atoms, 24 k-points, bands at 5 k-points, spin-polarised): 64 s on 16 vCPUs (Intel Xeon)."]}}